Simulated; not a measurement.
{"formula": "Nd2CuO4", "space_group": "I4/mmm", "property": "an insulator's onset of absorption, refractive index and limiting solar efficiency", "method": {"name": "an absorption spectrum, starting from the crystal as relaxed in r²SCAN+U (U = 3 eV on Cu)", "program": "dft", "settings": {"gap": "own", "wavelength": 589, "thickness": 500}, "run_in": "r²SCAN+U", "by_quantity": ["optical gap: r²SCAN+U with independent particles and r²SCAN+U's gap, where absorption reaches 1 per μm; by direct transitions alone, 0.87 eV above the indirect gap", "birefringence: r²SCAN+U with independent particles and r²SCAN+U's gap, at long wavelengths; in size", "electronic permittivity: r²SCAN+U with independent particles and r²SCAN+U's gap; a mean over directions", "refractive index: r²SCAN+U with independent particles and r²SCAN+U's gap, at long wavelengths; a mean over directions"], "in_general": "Direct transitions are summed as independent particles, usually on r²SCAN's bands, and all are moved by one shift, to the chosen method's least direct gap. Excitons, local fields, phonons and spin–orbit coupling are left out. Abbe numbers are typically a quarter too high, and absorption near the edge is often only half the measured. The DFT code gives the shifted dielectric function and the gap's transitions, from few k-points, since it interpolates by k·p theory. Our own scripts work out the absorption, indices, Kane energy and a film's limiting efficiency under NREL's ASTM G173 spectrum.", "caveats": ["Our PAW files hold the 4f electrons of Nd in the core, as those of a trivalent ion, so its 4f moments and levels are left out unless a method treats that shell by name."]}, "structure": {"cell": {"a": 3.957, "c": 12.247}, "sites": [["Nd", "4e", 0, 0, 0.351], ["Cu", "2a", 0, 0, 0], ["O", "4c", 0, 0.5, 0], ["O", "4d", 0, 0.5, 0.25]], "relaxed_in": "r²SCAN+U (U = 3 eV on Cu)", "starting_structure": "a measured one from the Crystallography Open Database"}, "values": {"photon_energy_at_which_absorption_reaches_1_per_μm_in_eV": "1.72 (by direct transitions alone, 0.87 eV above the indirect gap)", "height_of_the_onset_of_absorption_above_the_band_gap_in_eV": 0.87, "Kane_energy_of_the_transition_across_the_least_direct_gap_in_eV": 0.0, "spread_of_the_onset_of_absorption_between_polarisations_in_eV": 2.69, "absorption_coefficient_at_589_nm_in_per_μm": 11.92, "limiting_solar_efficiency_of_a_film_500_nm_thick_in_%": 12.1, "refractive_index_at_589_nm": 2.07, "refractive_index_at_589_nm_if_that_lies_below_the_direct_gap": null, "long-wave_refractive_index_by_independent_particles": 2.38, "electronic_permittivity_by_independent_particles": 5.67, "birefringence_at_589_nm": 0.045, "birefringence_at_589_nm_if_that_lies_below_the_direct_gap": null, "long-wave_birefringence_by_independent_particles": 0.427, "Abbe_number": null}, "notes_on_the_results": {"notes": ["Optical spectrum by independent particles, in the DFT code with r²SCAN+U, without excitons, local fields, phonons or spin–orbit coupling. The least direct gap is the same as in r²SCAN+U, 1.20 eV. The band gap in r²SCAN+U is 0.85 eV, and without phonons nothing is absorbed between the two.", "The transition across r²SCAN+U's least direct gap is forbidden or nearly so: its Kane energy 2|p|²/m is under 0.01 eV. The first one at that point whose mean Kane energy is 1 eV or more lies 2.76 eV higher.", "Averaged over polarisations, absorption reaches 1 per μm (10⁴ cm⁻¹) at 1.72 eV, which is 0.87 eV above the band gap of 0.85 eV, and 10 per μm at 1.77 eV. At 589 nm (2.10 eV) it is 12 per μm. Direct absorption that is under 1 per μm, but can still matter in a thick piece, begins at the least direct gap of 1.20 eV.", "Some polarisation reaches 1 per μm at 1.71 eV, and at 4.40 eV all of them do, a spread of 2.69 eV. By axis, it is first reached at 1.71 eV across c and 4.40 eV along c.", "Up to 8 eV, the mean ε₂ has peaks of 5.4 at 1.9 eV, 2.9 at 2.4 eV and 5.1 at 6.6 eV.", "With the ions held, the mean permittivity is 5.67 in the static limit, for a long-wave index of 2.38 and a birefringence of 0.427. At 589 nm the mean refractive index is 2.07 (2.09 across c and 2.12 along c), with a birefringence of 0.045. That photon's energy lies above the direct gap, so the index there is the real part of a complex one, and can change fast with the wavelength. The mean index doesn't rise from 656 nm to 486, where it is 2.47 and 2.06, so it has no Abbe number.", "Sunlight (AM1.5G) offers 52.4 mA/cm² above the band gap of 0.85 eV, of which a film 500 nm thick on a mirror, with no reflection at its front, absorbs 24.2 by direct transitions. With only the radiative loss of a perfect absorber with that gap, the film's efficiency would be 12.1%.", "In a magnet one shift for all transitions is crude, and those within an ion's own shell, which colour many such crystals, are missing. The 4f electrons of Nd are held in the core, so every transition from or to them is missing."]}, "run_times": {"this_calculation": ["r²SCAN+U single point with independent-particle optics, 2 runs (14 atoms, 200 k-points, spin-polarised): 28 s (1 k-point for the optics, 39 empty bands) and 4.7 min (62 empty bands) on 16 vCPUs (AMD EPYC)."]}}